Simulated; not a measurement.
{"formula": "Ge4SeS3", "space_group": "P-1", "property": "a dopant's or impurity's charge states, levels and formation energy", "of": {"defect": "Br on S's site", "site": ["S", "2i", 0.2966, 0.8087, 0.8512]}, "series": ["Guests on S's site in Ge4SeS3 (P-1)", "Br on S's site in different crystals"], "results": {"r²SCAN+rVV10": {"method": {"name": "r²SCAN+rVV10 supercell at one k-point, searched from several starting structures in PBEsol, corrected for its size, and set against HSE06's band edges, with the energies of the states that are stable or nearly so from a larger supercell of 144 atoms at four k-points", "program": "VASP 6.6.1 for the supercells and the alignment of the band edges, and our DFT code for the host's permittivities, gap in HSE06 and competing phases, with our own scripts for the search, the relaxations and the size correction", "known_error": "As it's run here, 16 levels of single donors were 0.12 eV from measured ones on average, or 39% of their mean depth. It gave no value for 4 more, which may be the harder ones. The tests of the method as it's run here weren't blind: the calculation, and our rules for which values count, were refined after results on those cases had been seen, though nothing was fitted to them. With earlier builds and no larger supercell, a blind test missed our pass mark on 20 donors, whose depths were 0.15 eV from measured ones on average (75% of the mean depth). Formation energies were checked only for 8 interstitial 3d metals in Si, and were 0.43 eV (16%) from measured ones on average, and mostly too low.", "formation_energies": "They are VASP's, all raised by 0.03 eV, which is our DFT code's difference from it on single points at a charge of +1, each with its own elements. That is because VASP's PAW files here are lighter."}, "values": {"host_band_gap_in_HSE06_eV": 1.62, "stable_charges": [1, -1], "transition_levels": [{"charges": "+1/-1", "above_valence_band_eV": 1.4, "below_conduction_band_eV": 0.22}], "formation_energy_with_fermi_level_at_valence_band_top_eV": {"+1": 0.27, "-1": 3.06}, "formation_energy_with_fermi_level_in_mid_gap_eV": 1.07, "growth_for_these_energies": {"favours_the_defect": "most", "chemical_potentials_from_elements_at_0_K_eV": {"Br": -1.08, "S": -0.6}, "in_equilibrium_with": ["the phases into which the crystal would decompose, in its place", "Br₂ gas at 1000 K and 1 bar", "elemental Ge", "solid GeS₂ from the Materials Project"]}}, "bader_charges": {"method": "Bader's partition of r²SCAN+rVV10's density in our DFT code, on VASP's structures and spins, in units of e. They are usually much smaller than formal charges.", "by_the_cell's_charge": {"+1": {"guest": -0.5, "atom_that_it_replaces": -0.86, "nearest_neighbours": [{"element": "Ge", "count": 3, "mean_charge": 0.84, "in_the_perfect_crystal": 0.82}]}, "−1": {"guest": -0.54, "atom_that_it_replaces": -0.86, "nearest_neighbours": [{"element": "Ge", "count": 6, "mean_charge": 0.71, "in_the_perfect_crystal": 0.83}]}}}, "second_code": {"method": "Our DFT code repeated the stable states in r²SCAN+rVV10 as single points on VASP's structures and spins, with its own PAW files and its own energies of the elements. It then searched each for a lower electronic state, with the spin free and the atoms held. The structures, the band edges, any change in a larger supercell and any hydrogen-like estimate are taken from the first calculation, so those aren't checked.", "levels_above_valence_band": {"(+1/−1)": {"VASP_eV": 1.4, "dft_eV": 1.42, "difference_as_percent_of_the_gap": 1.2}}, "formation_energy_from_the_elements_in_mid_gap": {"VASP_eV": 0.56, "dft_eV": 0.59, "difference_as_percent": 5.7}, "search_by_charge": {"+1": "It found no state more than 0.05 eV lower.", "−1": "It found no state more than 0.05 eV lower."}}}, "HSE06": {"method": {"name": "HSE06 supercell at one k-point, with the atoms relaxed from where r²SCAN+rVV10 left them after a search in PBEsol, and corrected for its size, with r²SCAN+rVV10's changes of energy in a larger supercell of 144 atoms at four k-points", "program": "Our DFT code, after the semilocal runs in VASP 6.6.1, with our own scripts for the search, the relaxations and the size correction", "known_error": "As it's run here, 19 levels of single donors were 0.10 eV from measured ones on average, or 32% of their mean depth. It gave no value for 1 more, which may be the harder ones. The tests of the method as it's run here weren't blind: the calculation, and our rules for which values count, were refined after results on those cases had been seen, though nothing was fitted to them. With an earlier build of VASP, no larger supercell and the atoms held, a blind test missed our pass mark on 20 donors, whose depths were 0.13 eV from measured ones on average (59% of the mean depth)."}, "values": {"host_band_gap_eV": 1.64, "stable_charges": [1, -1], "transition_levels": [{"charges": "+1/-1", "above_valence_band_eV": 1.44, "below_conduction_band_eV": 0.2}]}}, "DD-RSH-CAM": {"method": {"name": "DD-RSH-CAM supercell at one k-point, with the atoms relaxed from where r²SCAN+rVV10 left them after a search in PBEsol, and corrected for its size, with r²SCAN+rVV10's changes of energy in a larger supercell of 144 atoms at four k-points", "program": "Our DFT code, after the semilocal runs in VASP 6.6.1, with our own scripts for the search, the relaxations and the size correction", "known_error": "As it's run here, 20 levels of single donors were 0.15 eV from measured ones on average, or 50% of their mean depth, and mostly too deep. The tests of the method as it's run here weren't blind: the calculation, and our rules for which values count, were refined after results on those cases had been seen, though nothing was fitted to them. With an earlier build of VASP, no larger supercell and the atoms held, a blind test missed our pass mark on 17 donors, whose depths were 0.19 eV from measured ones on average (79% of the mean depth)."}, "values": {"host_band_gap_eV": 1.57, "stable_charges": [1, -1], "transition_levels": [{"charges": "+1/-1", "above_valence_band_eV": 1.42, "below_conduction_band_eV": 0.15}]}}}, "agreement": "The functionals r²SCAN+rVV10, HSE06 and DD-RSH-CAM agree that this defect can turn positive (a donor level) or negative (an acceptor level), and that it is stable at a charge of +1 and −1. A level counts here however deep it is, and needn't dope the crystal. The one level that can be compared is (+1/−1): r²SCAN+rVV10, HSE06 and DD-RSH-CAM put it 86%, 88% and 90% of the way up their gaps, and differ by 4% of the gap. These results aren't independent: the hybrids start from r²SCAN+rVV10's structures and spins, or from each other's, and try no other charge, and r²SCAN+rVV10 takes HSE06's band edges.", "formation_energy_from_the_elements_in_mid_gap": {"about": "The guest comes from its element at 0 K, and any atom that it replaces returns to its own, so no compound limits their chemical potentials. The Fermi level is in the middle of HSE06's gap, and each method has its own lowest charge there. The elements have r²SCAN's structures and magnetic orders in each method, but for weak moments and moves worth under 0.05 eV, and any change that r²SCAN found in a larger supercell is added in each. Unless it's noted otherwise, the r²SCAN and rev-vdW-DF2 values are VASP's, shifted by our DFT code's difference from it on single points in r²SCAN. The HSE06 value comes from the same code and supercells as its levels, with no dispersion forces. The rev-vdW-DF2 value comes from single points in VASP on r²SCAN's structures and spins, at each charge within 0.5 eV of the lowest in r²SCAN. HSE06's and rev-vdW-DF2's formation energies haven't been checked against measurements.", "r²SCAN+rVV10": {"program": "VASP, shifted towards our DFT code", "charge": 1, "energy_eV": 0.59}, "HSE06": {"program": "our DFT code", "charge": 1, "energy_eV": 0.51, "by_charge_with_fermi_level_at_valence_band_top_eV": {"+1": -0.3, "−1": 2.58}}, "rev-vdW-DF2": {"program": "VASP, shifted towards our DFT code", "charge": 1, "energy_eV": 0.5}, "agreement": {"on_the_sign": "they agree", "spread_eV": 0.09, "spread_as_percent_of_the_mean_size": 17}}, "explaining_quantities": {"about": "These are for the first supercell, and the charges that came out stable, except those whose energy is only an estimate. Each functional relaxes from the last one's structure, and stops once it's predicted to gain under 8 meV more (16 in r²SCAN, after its first step), so distances may be a few hundredths of an Å off its own minimum, or still the last one's. One k-point can split bonds that should be equal, by as much as 6% for a soft centre in a narrow gap, and so a splitting of that size doesn't show a real distortion. A guest's move off its site may be false too. Orbitals are Kohn–Sham ones at the supercell's one k-point, which misses the band edges, and count from that functional's own valence-band top with no correction for the cell's charge, so they aren't transition levels. The nearest atoms needn't all be bonded.", "host_band_edges_on_r²SCAN+rVV10's_structure_with_the_mean_potentials_aligned": {"r²SCAN+rVV10": {"valence_band_top_eV": 0.0, "conduction_band_bottom_eV": 1.24}, "HSE06": {"valence_band_top_eV": -0.19, "conduction_band_bottom_eV": 1.43}}, "host_static_permittivity_in_r²SCAN_principal_values": [16.8, 17.2, 20.9], "r²SCAN+rVV10": {"moments_and_shares": "within VASP's atomic spheres", "nearest_atoms_of_the_replaced_atom_Å": {"Ge": [2.44, 2.44, 2.44]}, "by_charge": {"+1": {"nearest_atoms_Å": {"Ge": [2.68, 2.69, 3.1]}, "guest_off_its_site_Å": 0.03, "largest_move_of_a_host_atom_Å": 0.67, "the_cell's_moment_μB": 0, "highest_filled_orbital": {"eV": -0.23, "percent_on_the_guest": 1}, "lowest_empty_orbital": {"eV": 1.28, "percent_on_the_guest": 2}}, "-1": {"nearest_atoms_Å": {"Ge": [2.68, 2.8, 2.98, 3.13, 3.18, 3.21]}, "guest_off_its_site_Å": 0.33, "largest_move_of_a_host_atom_Å": 0.86, "the_cell's_moment_μB": 0, "highest_filled_orbital": {"eV": 0.42, "percent_on_the_guest": 4}, "lowest_empty_orbital": {"eV": 1.32, "percent_on_the_guest": 1}}}}, "HSE06": {"moments_and_shares": "Hirshfeld's and Voronoi's, in our DFT code", "nearest_atoms_of_the_replaced_atom_Å": {"Ge": [2.43, 2.43, 2.44]}, "by_charge": {"+1": {"nearest_atoms_Å": {"Ge": [2.67, 2.68, 3.11]}, "guest_off_its_site_Å": 0.03, "largest_move_of_a_host_atom_Å": 0.68, "the_cell's_moment_μB": 0, "highest_filled_orbital": {"eV": -0.24, "percent_on_the_guest": 1}, "lowest_empty_orbital": {"eV": 1.68, "percent_on_the_guest": 2}}, "-1": {"nearest_atoms_Å": {"Ge": [2.68, 2.79, 3.01, 3.1, 3.17, 3.2]}, "guest_off_its_site_Å": 0.37, "largest_move_of_a_host_atom_Å": 0.86, "the_cell's_moment_μB": 0, "highest_filled_orbital": {"eV": 0.48, "percent_on_the_guest": 3}, "lowest_empty_orbital": {"eV": 1.74, "percent_on_the_guest": 1}}}}, "DD-RSH-CAM": {"moments_and_shares": "Hirshfeld's and Voronoi's, in our DFT code", "nearest_atoms_of_the_replaced_atom_Å": {"Ge": [2.44, 2.44, 2.44]}, "by_charge": {"+1": {"nearest_atoms_Å": {"Ge": [2.67, 2.68, 3.12]}, "guest_off_its_site_Å": 0.03, "largest_move_of_a_host_atom_Å": 0.69, "the_cell's_moment_μB": 0, "highest_filled_orbital": {"eV": -0.24, "percent_on_the_guest": 1}, "lowest_empty_orbital": {"eV": 1.64, "percent_on_the_guest": 2}}, "-1": {"nearest_atoms_Å": {"Ge": [2.69, 2.8, 3.01, 3.1, 3.17, 3.2]}, "guest_off_its_site_Å": 0.37, "largest_move_of_a_host_atom_Å": 0.85, "the_cell's_moment_μB": 0, "highest_filled_orbital": {"eV": 0.46, "percent_on_the_guest": 3}, "lowest_empty_orbital": {"eV": 1.69, "percent_on_the_guest": 1}}}}}, "structure": {"host": {"relaxed_in": "r²SCAN+rVV10", "relaxed_by": "our DFT code", "cell": {"a": 5.773, "b": 5.773, "c": 11.269, "alpha": 101.96, "beta": 101.63, "gamma": 101.46}, "sites": [["Ge", "2i", 0.1141, 0.2519, 0.1172], ["Ge", "2i", 0.2436, 0.6238, 0.6297], ["Ge", "2i", 0.2426, 0.8629, 0.371], ["Ge", "2i", 0.3783, 0.2491, 0.8775], ["Se", "2i", 0.299, 0.2985, 0.3499], ["S", "2i", 0.1939, 0.2135, 0.657], ["S", "2i", 0.2077, 0.6946, 0.1495], ["S", "2i", 0.2966, 0.8087, 0.8512]], "starting_structure": "an ordered model of a disordered alloy, made by putting other elements into a structure from the Materials Project or the Crystallography Open Database and relaxing it with the learned potential PET-OMat"}, "defect_in_r²SCAN+rVV10": {"supercell_vectors_Å": [[2.353, -11.303, 0.0], [-11.546, -0.059, -0.001], [-3.515, 2.827, -10.665]], "the_16_nearest_atoms_from_the_guest_by_charge_Å": {"+1": [["Ge", -2.62, -0.49, 0.31], ["Ge", -0.15, 2.67, 0.24], ["Ge", 0.68, -0.68, -2.95], ["Ge", 1.3, -1.13, 2.91], ["Ge", 1.15, -3.29, 0.26], ["Ge", 3.47, -0.47, 0.36], ["Se", -2.83, -0.08, -2.18], ["S", -0.64, 2.81, -2.12], ["S", 2.24, 2.86, -0.02], ["S", 1.19, 1.28, 3.19], ["S", -2.34, -2.86, -0.03], ["S", 0.61, -2.95, -2.13], ["Se", 3.0, -0.07, -2.16], ["S", -1.09, -1.53, 3.19], ["Ge", -2.18, 1.68, 2.84], ["Ge", 2.76, 2.45, -2.39]], "-1": [["Ge", 0.29, -0.36, -2.64], ["Ge", -2.71, 0.62, 0.29], ["Ge", -1.22, 2.71, 0.2], ["Ge", 0.81, -3.01, 0.2], ["Ge", 3.16, -0.22, 0.28], ["Ge", 1.07, -0.97, 2.86], ["S", 0.34, -2.71, -2.19], ["Se", 2.74, 0.14, -2.25], ["S", 0.91, 1.47, 3.13], ["S", 2.09, 2.97, 0.0], ["S", -1.33, -1.32, 3.13], ["S", -2.49, -2.76, -0.02], ["Se", -3.12, 0.24, -2.19], ["S", -1.08, 3.07, -2.15], ["S", 3.23, -2.65, -0.04], ["Ge", -2.51, 1.93, 2.91]]}}}, "notes": {"on all the methods": ["Charges from +1 to −1 were calculated, in a supercell of 64 atoms whose images lie 11.5 Å apart. There, at one mean-value k-point, away from Γ, VASP relaxed 54 defect structures with PBEsol, and then, with r²SCAN+rVV10, the best at each charge that the defect held. A relaxation stops, often at its first step in the second functional, once it is predicted to gain under 4 meV more in the first or 8 meV in the second (16 after its first step), and that gain is counted. One that runs out of steps may have up to 50 meV left. The size correction (after Kumagai and Oba) uses a static permittivity of 17 to 21 by axis. Of the structures in PBEsol, 16 began from random distortions on the reported site, at charges of +1 and −1, and eleven of these came to no usable end. Where PBEsol left other forms near the best there, the lowest few were relaxed in r²SCAN+rVV10 too. Last, two in PBEsol began from the best structure of a nearby charge. That stage found no clearly lower state that is counted. Since the first supercell's size can decide between close structures, one more of them, at a charge of −1, was relaxed in r²SCAN+rVV10 in a larger one too. No clearly lower state came of that. Each of three sites of S had its own search through the charges. The numbers here are for the site S3, on which the defect costs least in r²SCAN+rVV10, to within 0.05 eV, at a charge of −1.", "At a charge of −1 the extra electrons spread widely from each of the search's usual starting structures that settled in PBEsol, whose conduction band lies too low. So four distorted starting structures were relaxed again at a k-point where that band lies 0.52 eV higher. The lowest structure that kept those electrons localised was relaxed in r²SCAN+rVV10 at the usual k-point, and kept them there too.", "The levels on the other sites are only for information, and are from r²SCAN+rVV10's energies in the first supercell, counted from HSE06's valence-band top. On S1 it costs 0.01 eV more in mid-gap, and has (+1/0) at 1.52 eV. On S2 it costs 0.01 eV more in mid-gap, and has (+1/0) shallow, about 0.031 eV from the conduction-band bottom by a hydrogen-like model.", "Only the nearest neighbours are listed, so longer bonds may be left out.", "An element's sites are numbered in the order in which the structure lists them.", "Every value leaves out spin–orbit coupling, which in r²SCAN+rVV10 hardly changes the host's gap.", "The host was relaxed with its symmetry kept. On a coarser k-mesh that both codes took, VASP's gap with the supercell's PAW files differs from our DFT code's in HSE06 by +0.005 eV (+0.3%), and in DD-RSH-CAM by +0.045 eV (+2.9%). The conduction-band bottom is set by our DFT code's gap, so depths below it from VASP's cells would change by as much against VASP's own.", "DD-RSH-CAM's share of exact exchange comes from the electronic permittivity in r²SCAN, and wasn't made self-consistent. Fitted to the screening in the random-phase approximation on r²SCAN's bands, its inverse range is 1.26 Å⁻¹.", "The search can still miss a lower structure. In 91 settled defects of a random sample, twelve further random starting structures at each charge that they held lowered the least energy at some Fermi level by over 0.1 eV in 11, in r²SCAN's first supercell. The median of those falls was 0.4 eV (17% of the gap), and the largest 1.9 eV. Counting unstable charges too, 27 of 424 states fell by over 0.1 eV. This record's values include no such further random structures.", "To scale any error here, 0.1 eV is 6.2% of this crystal's gap in HSE06. The tests and other runs of ours that the methods' notes cite mostly used earlier builds of the programs."], "on r²SCAN+rVV10": ["Aligned by the mean electrostatic potential, HSE06's valence-band top lies 0.19 eV below r²SCAN+rVV10's, and its conduction-band bottom 0.19 eV above r²SCAN+rVV10's, whose gap is 1.24 eV with the supercell's settings. Unless it is said below, a deep level stays put while those edges move, so its depth changes by that edge's shift.", "With r²SCAN+rVV10, VASP also relaxed the states that are stable or nearly so in a larger supercell, of 144 atoms whose images lie 15.3 Å apart, and corrected them likewise. That changed their energies by −0.01 eV at +1 and +0.01 eV at −1. In that cell they and the perfect crystal were last relaxed with four k-points in place of one, which by itself changed their energies by up to 0.02 eV. The results include those changes, while the structures are the first cell's. Any other charge takes the change of the nearest one that was repeated. Counting from the valence-band top, the first cell alone gave (+1/−1) at 1.39 eV.", "The level (+1/−1) takes more than one electron at once (negative U), and there the charge 0 lies 0.19 eV higher by a hydrogen-like estimate.", "At a charge of +1, it has 3 Ge at 2.68 to 3.10 Å, where S had 3 Ge at 2.43 Å. At a charge of −1, it has 6 Ge at 2.68 to 3.21 Å, where S had 4 Ge at 2.43 to 3.37 Å, and lies 0.3 Å off the site, and 2 Ge atoms have moved 0.9 Å off their sites.", "These energies put the crystal 27 meV per atom above its competing phases of other formulas, which is within the functional's error, so it is taken as level with them, which narrows the chemical potentials' range or fixes them.", "Br₂ is taken as no richer than at 1000 K and 1 bar, and all else is at 0 K.", "The chemical potentials rest on energies at 0 K in r²SCAN+rVV10, by our DFT code, of the elements, the host and any competing phases, each relaxed within its symmetry and searched for lower magnetic states in small cells. Those phases were picked from lists of known and predicted crystals by earlier calculations and learned potentials' estimates, so one may have been missed. Unmeasured cells that seem to be only the host with a little of the guest weren't counted."], "on HSE06": ["Our DFT code then relaxed the perfect cell and two of the defect's structures in HSE06, on the same lattice but without dispersion forces. The perfect cell's atoms moved by up to 0.02 Å, which gained 0.02 eV, and the defect's structures were given the same moves beforehand. The valence-band top and the gap of 1.64 eV are HSE06's by our DFT code for the crystal's own cell, whose atoms were relaxed likewise, but on a k-mesh and with its symmetry kept. That widened the gap by 0.02 eV.", "At each structure's end our DFT code searched for a lower electronic state, with the net spin free. The atoms were held in that search, so it can miss a state that is lower only once they have moved. For the states that count it found none more than 0.03 eV lower.", "With r²SCAN+rVV10, VASP also relaxed the states that are stable or nearly so in a larger supercell, of 144 atoms whose images lie 15.3 Å apart, and corrected them likewise. That changed their energies by −0.01 eV at +1 and +0.01 eV at −1. In that cell they and the perfect crystal were last relaxed with four k-points in place of one, which by itself changed their energies by up to 0.02 eV. HSE06 wasn't run in that cell, and its energies at those charges are given the same changes. Any other charge takes the change of the nearest one that was repeated.", "As the Fermi level rises through the gap, the defect's charge goes from +1 to −1. (+1/−1) lies 1.44 eV above the valence-band top and 0.20 eV below the conduction-band bottom. It takes more than one electron at once (negative U), and there the charge 0 lies 0.16 eV higher by a hydrogen-like estimate.", "Counting from the valence-band top, the study from r²SCAN+rVV10's energies, in HSE06's gap of 1.62 eV on r²SCAN's structure, has (+1/−1) at 1.40 eV.", "At a charge of +1, it has 3 Ge at 2.67 to 3.11 Å, where S had 3 Ge at 2.43 Å. At a charge of −1, it has 6 Ge at 2.68 to 3.20 Å, where S had 4 Ge at 2.42 to 3.37 Å, and lies 0.4 Å off the site, and 2 Ge atoms have moved 0.8 to 0.9 Å off their sites.", "The defect's own relaxation in HSE06 gained 0.02 eV at +1 and 0.02 eV at −1."], "on DD-RSH-CAM": ["Our DFT code then relaxed the perfect cell and two of the defect's structures in DD-RSH-CAM, on the same lattice but without dispersion forces. The perfect cell's atoms moved by up to 0.01 Å, which gained 0.01 eV, and the defect's structures were given the same moves beforehand. The valence-band top and the gap of 1.57 eV are DD-RSH-CAM's by our DFT code for the crystal's own cell, whose atoms were relaxed likewise, but on a k-mesh and with its symmetry kept. That widened the gap by 0.01 eV. DD-RSH-CAM's share of exact exchange falls from 100% at short range to 9% at long range, which is the inverse of the crystal's electronic permittivity, and is half way between at 0.4 Å.", "At each structure's end our DFT code searched for a lower electronic state, with the net spin free. The atoms were held in that search, so it can miss a state that is lower only once they have moved. For the states that count it found none more than 0.03 eV lower.", "With r²SCAN+rVV10, VASP also relaxed the states that are stable or nearly so in a larger supercell, of 144 atoms whose images lie 15.3 Å apart, and corrected them likewise. That changed their energies by −0.01 eV at +1 and +0.01 eV at −1. In that cell they and the perfect crystal were last relaxed with four k-points in place of one, which by itself changed their energies by up to 0.02 eV. DD-RSH-CAM wasn't run in that cell, and its energies at those charges are given the same changes. Any other charge takes the change of the nearest one that was repeated.", "As the Fermi level rises through the gap, the defect's charge goes from +1 to −1. (+1/−1) lies 1.42 eV above the valence-band top and 0.15 eV below the conduction-band bottom. It takes more than one electron at once (negative U), and there the charge 0 lies 0.12 eV higher by a hydrogen-like estimate.", "Counting from the valence-band top, the study from r²SCAN+rVV10's energies, in HSE06's gap of 1.6 eV, has (+1/−1) at 1.40 eV. That puts (+1/−1) 0.22 eV below HSE06's conduction-band bottom.", "At a charge of +1, it has 3 Ge at 2.67 to 3.12 Å, where S had 3 Ge at 2.43 Å. At a charge of −1, it has 6 Ge at 2.69 to 3.20 Å, where S had 4 Ge at 2.43 to 3.37 Å, and lies 0.4 Å off the site, and 2 Ge atoms have moved 0.8 to 0.9 Å off their sites.", "The defect's own relaxation in DD-RSH-CAM gained 0.02 eV at +1 and 0.03 eV at −1."]}, "run_times": ["HSE06 single point, with a search for lower states, in our DFT code (64 atoms): 176 s on 8 vCPUs (AMD EPYC).", "HSE06 relaxation, with a search for lower states, in our DFT code, 3 runs (64 atoms): 109 to 557 s each on 8 vCPUs (AMD EPYC, Intel Xeon).", "HSE06 band edges of the host in our DFT code, 2 runs (16 atoms): 18 to 26 s each on 16 vCPUs (AMD EPYC).", "HSE06 relaxation of the host's own cell in our DFT code (16 atoms): 64 s on 8 vCPUs (Intel Xeon).", "DD-RSH-CAM single point, with a search for lower states, in our DFT code (64 atoms): 337 s on 8 vCPUs (AMD EPYC).", "DD-RSH-CAM relaxation, with a search for lower states, in our DFT code, 3 runs (64 atoms): 144 to 463 s each on 8 vCPUs (AMD EPYC, Intel Xeon).", "DD-RSH-CAM band edges of the host in our DFT code, 2 runs (16 atoms): 22 to 32 s each on 16 vCPUs (AMD EPYC).", "DD-RSH-CAM relaxation of the host's own cell in our DFT code (16 atoms): 215 s on 8 vCPUs (Intel Xeon).", "HSE06 single point of a reference in our DFT code, 2 runs (4 to 32 atoms): 9 to 44 s each on 8 vCPUs (AMD EPYC).", "r²SCAN+rVV10 single point, with a search for lower states, in our DFT code, 3 runs (64 atoms): 50 to 112 s each on 8 vCPUs (AMD EPYC, Intel Xeon).", "r²SCAN+rVV10 single point of a reference in our DFT code, 2 runs (4 to 32 atoms): 3 to 9 s each on 8 vCPUs (AMD EPYC, Intel Xeon)."]}